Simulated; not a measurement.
{"formula": "HgGa2Se4", "space_group": "I-4", "property": "large polarons", "method": {"name": "r²SCAN+rVV10, by Fröhlich's model and Feynman's solution of it, from the band masses, the Born charges and the vibrations at Γ, with the response to a field in r²SCAN", "program": "dft", "known_error": "In our tests on six simple semiconductors and halides, the electrons' coupling lay within 20% of the value that follows from measurements in five (listed by Devreese, arXiv:cond-mat/0004497) and was half of it in CuCl (whose measured phonon we took from memory), and holes, edges of d or f bands and compounds of Pb, Bi or Po weren't tested."}, "notes": ["Spin–orbit coupling is left out. Where an edge is made of the levels of Hg or Se, other than s levels, it can change that carrier's mass severalfold, and the other values change with the mass.", "Masses are in electron masses, at the polar phonons' energy from each band edge, and α is the Fröhlich coupling. The model leaves out short-range forces, which can trap a carrier whatever its α.", "The remaining notes are on the crystal's structure and ground state.", "The gap in r²SCAN+rVV10 is typically 20 to 30% too narrow, by our tests.", "With spin–orbit coupling a gap in r²SCAN+rVV10 is usually too narrow, so it needn't be nearer the real one than the gap without."], "caution": "Some of these results are doubtful; see the notes after them.", "structure": {"cell": {"a": 5.756, "c": 10.782}, "sites": [["Hg", "2a", 0, 0, 0], ["Ga", "2b", 0, 0, 0.5], ["Ga", "2c", 0, 0.5, 0.25], ["Se", "8g", 0.2227, 0.24, 0.64]], "relaxed_in": "r²SCAN+rVV10", "starting_structure": "a calculated one from the Materials Project"}, "values": {"electron_frohlich_coupling": 0.516, "electron_polaron_binding_meV": 10, "electron_polaron_mass_m_e": 0.15, "hole_frohlich_coupling": 1.01, "hole_polaron_binding_meV": 20, "hole_polaron_mass_m_e": 0.71, "mean_longitudinal_polar_phonon_meV": 20}, "ground_state": {"method": "r²SCAN+rVV10", "program": "dft", "energy_above_hull_meV_per_atom": 0, "magnetic_order": "none"}, "notes_on_the_results": {"notes": ["ε∞ is 7.60 and ε₀ is 12.3, and 1/ε∞ − 1/ε₀, as a mean over directions, is 0.0502. The longitudinal polar modes that screen most lie between 7 and 34 meV. One mean stands for them only roughly.", "Electrons, at Γ: the conductivity mass is 0.14, and α uses ⟨√m⟩² = 0.14. Summed over the polar modes, α is 0.52, and with a mean phonon of 20 meV the length √(ħ/2mω) is 36.8 Å. The polaron is bound by 10.4 meV, and its mass is 0.15.", "Holes, at Γ: the conductivity mass is 0.58, and α uses ⟨√m⟩² = 0.53, over 2 bands. Summed over the polar modes, α is 1.01, and with a mean phonon of 20 meV the length √(ħ/2mω) is 18.9 Å. The polaron is bound by 20.4 meV, and its mass is 0.71. By direction and band, the masses run from about 0.12 to 2.5 or more, so one mass stands for them only roughly.", "With so narrow a calculated gap, ε∞ and a light band's mass can be far off, and the polarons' values with them."]}, "run_times": {"this_property": ["r²SCAN+rVV10 finite-difference Γ-point phonons with their ground state (7 atoms, 128 k-points): 3.0 min on 4 vCPUs (Intel Xeon 6975P-C).", "r²SCAN DFPT permittivity and Born charges with their ground state (7 atoms, 128 k-points, further k-points of its own for the field's response): 26 s on 16 vCPUs (AMD EPYC).", "r²SCAN+rVV10 single point with band energies (7 atoms, 4×4×4 k-mesh, bands at 49 k-points): 12 s on 4 vCPUs (AMD EPYC).", "Together these used 20 vCPU-minutes."]}}